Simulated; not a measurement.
{"formula": "SrFeF5", "space_group": "P2_1/c", "property": "effective masses", "method": {"name": "r²SCAN+U without spin–orbit coupling or phonons, as the bare bands' conductivity masses, averaged over each edge's carriers at 300 K", "program": "The DFT code and BoltzTraP2 26.3.1"}, "notes": ["A carrier's mass is the harmonic mean over directions.", "The distance to the next band is the least at one k-point, among the states within 0.1 eV of the edge.", "The moments are held in their order, which a real crystal may have lost at 300 K. Another order, even of nearly the same energy, can halve or double a heavy mass.", "Values are capped at 50 mₑ. A heavier mass is only rough, and the interpolation's noise can make it far too light.", "These masses can depend strongly on the U, and with the same U two codes differed by a quarter in one of our tests. Real carriers in such a crystal may hop as small polarons, which are left out.", "Coordinates of k are in the reciprocal axes of the conventional cell.", "The remaining notes are on the crystal's structure and ground state.", "In our tests on five chlorides and bromides, the gap in r²SCAN with a U was up to 1.5 eV too narrow. We have tested no fluoride, whose gap may be several eV too narrow.", "r²SCAN+U can choose the wrong magnetic order, or give one to a crystal that really has none."], "caution": "Some of these results are doubtful; see the notes after them.", "values": {"electron_mass_mₑ": "over 50", "electron_masses_by_direction_mₑ": {"along a": "over 50", "along b": "over 50", "normal to the ab plane": "over 50"}, "electron_density_of_states_mass_mₑ": 37, "effective_density_of_conduction_states_at_300_K_per_cm3": 5.7e+21, "conduction_bottom_at": "zone-boundary point k = (0, 0, 0.5)", "distance_to_the_next_conduction_band_of_its_spin_eV": 0.0, "hole_mass_mₑ": "over 50", "hole_masses_by_direction_mₑ": {"along b": "over 50", "at 2° from [101]": "over 50", "at 23° from a": "over 50"}, "hole_density_of_states_mass_mₑ": 22, "effective_density_of_valence_states_at_300_K_per_cm3": 2.5e+21, "valence_top_at": "zone-boundary point k = (0.5, 0, 0)", "distance_to_the_next_valence_band_of_its_spin_eV": 0.0}, "structure": {"cell": {"a": 7.048, "b": 7.271, "c": 14.697, "beta": 95.29}, "sites": [["Sr", "4e", 0.0003, 0.1526, 0.1381], ["Sr", "4e", 0.3095, 0.1555, 0.4134], ["Fe", "4e", 0.1893, 0.6829, 0.1247], ["Fe", "4e", 0.4933, 0.6186, 0.3384], ["F", "4e", 0.0036, 0.0117, 0.6081], ["F", "4e", 0.0288, 0.6912, 0.7062], ["F", "4e", 0.0412, 0.6755, 0.5338], ["F", "4e", 0.304, 0.0029, 0.9048], ["F", "4e", 0.3133, 0.1614, 0.2432], ["F", "4e", 0.3167, 0.197, 0.0685], ["F", "4e", 0.3167, 0.5526, 0.2291], ["F", "4e", 0.3428, 0.6687, 0.8499], ["F", "4e", 0.3493, 0.5782, 0.0405], ["F", "4e", 0.3927, 0.6348, 0.6464]], "relaxed_in": "r²SCAN+U (U = 2.5 eV on Fe)", "starting_structure": "a measured one from the Crystallography Open Database"}, "ground_state": {"method": "r²SCAN+U", "program": "dft", "energy_above_hull_meV_per_atom": 0, "magnetic_order": "antiferromagnetic"}, "notes_on_the_results": {"notes": ["The conduction band comes within 0.02 eV of its bottom at Γ too.", "Electrons, whose edge lies at the zone-boundary point k = (0, 0, 0.5): 960 mₑ along a, 1100 along b and 16000 normal to the ab plane, with a harmonic mean of 1500. Their band comes within 0.02 eV of that edge at Γ, where the gap counts as direct. Their density-of-states mass, with all bands and valleys, is 37.1 mₑ. At the edge's own wavevector, the next band of its spin lies 0.01 eV higher. Among the states within 0.1 eV of the edge, that vertical distance falls to zero.", "The valence band comes within 0.02 eV of its top at Γ too.", "Holes, whose edge lies at the zone-boundary point k = (0.5, 0, 0): 71 mₑ along b, 100 at 2° from [101] and 210 at 23° from a, with a harmonic mean of 100. Their band comes within 0.02 eV of that edge at Γ, where the gap counts as direct. Their density-of-states mass, with all bands and valleys, is 21.5 mₑ. At the edge's own wavevector, the next band of its spin lies 0.04 eV lower. Among the states within 0.1 eV of the edge, that vertical distance falls to zero.", "HSE06 puts the valence top at zone-boundary point k = (0, 0, 0.5), so the holes' masses may differ from these.", "The interpolation failed our checks on a uniform k-mesh of 72 points, so these masses are from one of 192, with any finer points near the band edges."], "on_the_method": {"known_error": "We have no test on magnets or on bands as narrow as its electrons' and holes', whose masses depend strongly on the functional and the U, and whose real carriers often hop as small polarons."}}, "run_times": {"this_property": ["r²SCAN+U single point with band energies, 12 runs (56 atoms, 60 k-points, spin-polarised): from 2.6 min (bands at 26 k-points) to 8.7 min (bands at 160 k-points) on 16 vCPUs (AMD EPYC), summing to 76 min.", "BoltzTraP2, band interpolation and Boltzmann transport, 2 runs (56 atoms, 40 bands): 9 s (100 irreducible k-points) and 10 s (26 irreducible k-points) on 4 vCPUs (Intel Xeon).", "Together these used 20 vCPU-hours."]}}